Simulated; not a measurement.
{"formula": "Ag2Bi2SeS3", "space_group": "Imm2", "property": "phonon spectrum", "method": {"name": "harmonic phonons by finite displacements in r²SCAN", "program": "Our DFT code for the forces and phonopy 4.13 for the interpolation, with our own scripts for the force constants and sums", "known_error": "In our tests of r²SCAN, 11 of 136 crystals with a measured structure had an imaginary mode, and in 7 crystals whose lowest mode was at 20i to 73i cm⁻¹, VASP's lay within 9 cm⁻¹ of it."}, "notes": ["The force constants are from frozen waves at 5 distinct wavevectors, on a superlattice that is at least 11 Å across.", "The LO–TO splitting is from Born charges and ε∞ found by perturbation theory in our DFT code with r²SCAN.", "The optical frequencies at Γ are without the shift of the longitudinal modes.", "The zone's boundary is listed only where a wave doubles the cell.", "The dispersion's lines are in the reciprocal axes of the conventional cell, and run from Γ up to the wave that doubles the primitive cell. A point with * is interpolated, which is least sure for the lowest branches, and can make a real mode imaginary. At ζ = 0 the longitudinal modes have their shift for that direction.", "A negative frequency is an imaginary one.", "Wavevectors q are in the reciprocal axes of the conventional cell.", "The vibrations are calculated without spin–orbit coupling, which can shift them with such heavy atoms.", "The remaining notes are on the crystal's structure and ground state.", "r²SCAN puts Cu's and Ag's filled d levels too high, so such a compound's gap is typically 0.6 to 1.1 eV too narrow, and can close.", "With spin–orbit coupling a gap in r²SCAN is usually too narrow, so it needn't be nearer the real one than the gap without."], "caution": "Some of these results are doubtful; see the notes after them.", "structure": {"cell": {"a": 5.582, "b": 5.706, "c": 11.679}, "sites": [["Ag", "2a", 0, 0, 0], ["Ag", "2b", 0, 0.5, 0.2339], ["Bi", "2a", 0, 0, 0.4938], ["Bi", "2b", 0, 0.5, 0.7462], ["Se", "2a", 0, 0, 0.7532], ["S", "2a", 0, 0, 0.2587], ["S", "2b", 0, 0.5, 0.5105], ["S", "2b", 0, 0.5, 0.9956]], "relaxed_in": "r²SCAN", "starting_structure": "a calculated one from the Materials Project"}, "values": {"has_imaginary_modes": true, "most_imaginary_frequency_cm-1": -110, "most_imaginary_at": "Γ", "highest_frequency_cm-1": 282, "optical_frequencies_at_gamma_cm-1": [-110, -96, -18, 27, 36, 38, 38, 48, 53, 59, 72, 76, 90, 91, 126, 135, 138, 148, 155, 192, 211], "highest_longitudinal_frequency_at_gamma_cm-1": 229, "frequencies_at_zone_boundary_cm-1": {"q = (0, 0, 1)": [-95, -84, -23, -11, 27, 29, 30, 32, 33, 39, 53, 59, 67, 70, 73, 87, 109, 122, 134, 139, 150, 154, 204, 228], "q = (1/2, 1/2, 0)": [-88, -66, 37, 41, 44, 44, 49, 54, 58, 78, 92, 95, 107, 110, 126, 134, 159, 163, 183, 200, 214, 233, 277, 281], "q = (0, 1/2, 1/2)": [-74, 24, 27, 30, 34, 40, 42, 43, 52, 55, 69, 77, 83, 93, 110, 112, 128, 134, 154, 170, 181, 196, 219, 247], "q = (1/2, 0, 1/2)": [-65, 24, 24, 28, 38, 38, 49, 54, 62, 66, 70, 81, 88, 91, 98, 109, 125, 138, 138, 160, 200, 213, 275, 281]}, "dispersion_cm-1": {"(ζ, 0, 0)": {"ζ = 0": [-96, -18, 0, 0, 0, 18, 34, 36, 39, 42, 53, 59, 72, 76, 86, 91, 126, 130, 138, 148, 155, 192, 211, 214], "ζ = 1/4*": [-84, 17, 20, 24, 34, 39, 45, 49, 56, 61, 66, 72, 80, 86, 103, 117, 126, 131, 138, 152, 193, 205, 217, 252], "ζ = 1/2*": [-65, 25, 28, 30, 37, 39, 49, 57, 66, 72, 83, 85, 88, 93, 97, 108, 125, 126, 138, 157, 200, 212, 275, 281], "ζ = 3/4*": [-74, 9, 19, 29, 34, 34, 40, 41, 54, 62, 64, 78, 83, 86, 101, 111, 123, 127, 139, 155, 174, 195, 220, 236], "ζ = 1": [-95, -84, -23, -11, 27, 29, 30, 32, 33, 39, 53, 59, 67, 70, 73, 87, 109, 122, 134, 139, 150, 154, 204, 228]}, "(0, ζ, 0)": {"ζ = 0": [-110, -40, 0, 0, 0, 27, 33, 37, 38, 39, 48, 53, 66, 76, 90, 91, 122, 135, 138, 148, 155, 164, 192, 211], "ζ = 1/4*": [-96, 17, 22, 34, 34, 34, 38, 45, 49, 51, 62, 75, 83, 96, 100, 114, 120, 133, 150, 154, 160, 191, 202, 215], "ζ = 1/2*": [-75, 26, 29, 34, 35, 42, 43, 47, 52, 61, 75, 76, 94, 96, 105, 111, 128, 132, 154, 162, 181, 196, 218, 246], "ζ = 3/4*": [-84, -19, 20, 24, 29, 32, 38, 40, 48, 53, 64, 76, 85, 91, 97, 103, 126, 133, 144, 154, 155, 170, 209, 221], "ζ = 1": [-95, -84, -23, -11, 27, 29, 30, 32, 33, 39, 53, 59, 67, 70, 73, 87, 109, 122, 134, 139, 150, 154, 204, 228]}, "(0, 0, ζ)": {"ζ = 0": [-110, -96, -18, 0, 0, 0, 27, 36, 38, 47, 48, 57, 59, 72, 78, 90, 125, 126, 135, 138, 155, 186, 205, 229], "ζ = 1/4*": [-108, -94, -20, 8, 11, 22, 27, 35, 35, 45, 49, 54, 59, 72, 76, 90, 121, 125, 135, 138, 155, 176, 211, 229], "ζ = 1/2*": [-103, -90, -21, 10, 20, 27, 31, 33, 37, 39, 51, 53, 59, 71, 72, 89, 114, 124, 135, 139, 154, 164, 212, 230], "ζ = 3/4*": [-98, -86, -23, -5, 27, 28, 30, 31, 35, 38, 53, 59, 63, 69, 71, 87, 110, 123, 134, 139, 154, 154, 207, 229], "ζ = 1": [-95, -84, -23, -11, 27, 29, 30, 32, 33, 39, 53, 59, 67, 70, 73, 87, 109, 122, 134, 139, 150, 154, 204, 228]}}, "density_of_states": {"bin_width_cm-1": 20, "percent_of_modes": [2, 14, 16, 10, 11, 7, 8, 7, 5, 4, 5, 3, 2, 2, 0], "percent_imaginary": 5.8}, "mean_frequency_cm-1": null, "zero_point_energy_meV_per_atom": null, "vibrational_entropy_J_per_K_mol_atoms": null, "isochoric_heat_capacity_J_per_K_mol_atoms": null}, "ground_state": {"method": "r²SCAN", "program": "our DFT code", "energy_above_hull_meV_per_atom": 49, "magnetic_order": "none"}, "notes_on_the_results": {"notes": ["There are imaginary modes at 5 of the 5 wavevectors that were calculated. The lowest calculated mode is 110i cm⁻¹ at Γ. It has 85% of its kinetic energy on S, and moves the atoms mostly along a. S moves furthest. So the crystal would distort at 0 K, unless zero-point motion prevents it. Heat can make such a structure stable, which harmonic phonons can't show.", "The sums over the modes don't count as values, since they need every mode to be real. With every imaginary mode, which is 5.8% of all, taken as a real one of the same size, the sums over the zone give a mean frequency of 103 cm⁻¹, a zero-point energy of 19.1 meV per atom, and at 298 K an entropy of 48.8 and a heat capacity of 24.2 J/(K·mol of atoms).", "The remaining notes are on the crystal's structure and ground state.", "Spin–orbit coupling takes the ground state's density of states at the Fermi level from 0.00 to 0.03 per eV per atom."]}, "run_times": {"this_property": ["Our DFT code, r²SCAN single point (8 atoms, 288 k-points): 21 s on 4 vCPUs (AMD EPYC).", "Our DFT code, r²SCAN single point, 68 runs: from 12 s (8 atoms, 288 k-points) to 52 s (16 atoms, 144 k-points) on 16 vCPUs, summing to 32 min.", "Our DFT code, r²SCAN DFPT permittivity and Born charges with their ground state (8 atoms, 200 k-points, 1,350-point k-mesh for the density and further k-points of its own for the field's response): 63 s on 16 vCPUs (AMD EPYC).", "phonopy, phonon spectrum and thermal properties from given force constants (8 atoms): 2 s on 4 vCPUs (Intel Xeon).", "phonopy, phonon density of states from given force constants (8 atoms): 2 s on 4 vCPUs (Intel Xeon).", "phonopy, phonon dispersion from given force constants (8 atoms): 1 s on 4 vCPUs (Intel Xeon).", "Together these used 8.8 vCPU-hours."]}}